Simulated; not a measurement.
{"formula": "ScPdAs", "space_group": "P-62m", "property": "relaxed structure and formation energy", "method": {"name": "r²SCAN", "program": "dft", "known_error": "On compounds other than oxides and halides in our tests, it missed measured formation enthalpies by 0.06 eV per atom and volumes by 1.6% on average. Its competing phases and elements may have used any of our builds. Put on one zero, their energies agreed within 0.13 meV per atom in nine of ten, but about one magnetic run in fifty ended in another state."}, "notes": ["A learned potential took the relaxation's first steps, and DFT finished it. No distortion of lower symmetry was looked for, except any that an order of spins or orbitals brings, so the crystal may be unstable against one.", "The hull is built from a list of measured and predicted phases of these elements, in the same method. Most of those were relaxed by a learned potential and then loosely by DFT, which in a few left the potential's cell as it was.", "In our tests the cohesive energies of 22 transition metals missed by 0.4 eV per atom on average, and a compound carries its elements' errors in proportion.", "The states at the Fermi level are averaged over about 0.1 eV.", "A label such as As1 counts that element's sites, in the structure's order.", "The formation energy is relative to hcp Sc (ferromagnetic in r²SCAN, unlike the real metal; the moments lower that metal by about 40 meV per Sc atom), fcc Pd (ferromagnetic in r²SCAN, unlike the real metal; the moments lower that metal by about 10 meV per Pd atom) and black As (not its usual form)."], "values": {"formation_energy_eV_per_atom": -1.2, "energy_above_hull_meV_per_atom": 12, "cohesive_energy_eV_per_atom": 4.87, "band_gap_eV": 0.0, "states_at_fermi_level_per_eV_per_atom": 0.13, "unenhanced_sommerfeld_coefficient_mJ_per_K2_per_mol_of_atoms": 0.32, "density_g_per_cm3": 7.3, "volume_Å3_per_atom": 17.15, "magnetic_order": "none", "dimensions_of_bonding": 3, "is_polar": false, "nearest_neighbours_Å": {"Pd–As": 2.53, "Sc–As": 2.75}, "neighbours": {"Sc": "5 As (1 at 2.75 and 4 at 2.83 Å), 6 Pd (2 at 2.96 and 4 at 3.09 Å) and 4 Sc at 3.59 Å", "Pd": "4 As (2 at 2.53 and 2 at 2.64 Å), 6 Sc (2 at 2.96 and 4 at 3.09 Å) and 2 Pd at 3.13 Å [PdAs₄ tetrahedron, angles 93 to 116°]", "As1": "6 Pd at 2.64 Å and 3 Sc at 2.75 Å [AsPd₆Sc₃ tricapped trigonal prism]", "As2": "3 Pd at 2.53 Å and 6 Sc at 2.83 Å [AsPd₃Sc₆ tricapped trigonal prism]"}, "lowest_mixture_of_other_formulas": [{"formula": "ScAs", "space_group": "Fm-3m", "share_of_atoms": 0.533, "formation_energy_eV_per_atom": -1.593, "structure_is_from": "the Materials Project"}, {"formula": "ScPd5As", "space_group": "P4/mmm", "share_of_atoms": 0.467, "formation_energy_eV_per_atom": -0.733, "structure_is_from": "Alexandria"}], "energy_above_that_mixture_meV_per_atom": -8}, "structure": {"cell": {"a": 6.81, "c": 3.843}, "sites": [["Sc", "3f", 0.4043, 0, 0], ["Pd", "3g", 0.7345, 0, 0.5], ["As", "1a", 0, 0, 0], ["As", "2d", "1/3", "2/3", 0.5]], "relaxed_in": "r²SCAN", "before_relaxation": {"source": "a calculated one from the Alexandria database", "space_group": "P-62m", "cell": {"a": 6.855, "c": 3.851}, "sites": [["Sc", "3f", 0.4047, 0, 0], ["Pd", "3g", 0.7359, 0, 0.5], ["As", "1a", 0, 0, 0], ["As", "2d", "1/3", "2/3", 0.5]]}}, "notes_on_the_results": {"notes": ["Through its 5 As, Sc shares edges with 6 Sc and 6 Pd, and corners with 10 Sc (Sc–As–Sc 120 to 137°) and 6 Pd. Through its 4 As, Pd shares edges with 6 Sc and 2 Pd, and corners with 6 Sc and 10 Pd (Pd–As–Pd 93 to 140°).", "The crystal lies 12 meV per atom above another structure of this formula, one from OQMD in space group Pnma. That structure has a formation energy of −1.212 eV per atom and 17.1 Å³ per atom, and is listed with 12 atoms in its primitive cell. On its own mesh of k-points, that structure's gap is zero in r²SCAN.", "No lower state came from starting with parallel spins.", "It has no gap, as the valence and conduction bands overlap, by at least 0.37 eV."]}, "run_times": {"relaxation_and_ground_state": ["The learned potential PET-MAD, first guess at the structure, which DFT may not use (9 atoms): 14 s on 4 vCPUs (AMD EPYC).", "r²SCAN single point, 5 runs (9 atoms): from 14 s (225 k-points, light settings) to 53 s (832 k-points) on 4 vCPUs (Intel Xeon), summing to 2.4 min.", "r²SCAN relaxation (9 atoms, 360 k-points, 6 steps): 55 s on 4 vCPUs (Intel Xeon).", "r²SCAN single point with band energies, 2 runs (9 atoms, 360 k-points): 12 s (bands at 144 k-points) and 14 s (bands at 400 k-points) on 16 vCPUs.", "r²SCAN single point with band energies, 2 runs (9 atoms, 360 k-points): 30 s (bands at 6 k-points) and 34 s (bands at 20 k-points) on 4 vCPUs (Intel Xeon).", "Together these used 25 vCPU-minutes."]}}